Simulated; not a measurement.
{"formula": "C12H9Ag3As2N2O12", "space_group": "P-1", "property": "Bader charges", "method": {"name": "r²SCAN+rVV10, with Bader's analysis of the density", "program": "our DFT code", "known_error": "In our tests on over 100 crystals, our DFT code's and VASP's mean charges of an element differed by 0.01 e in the median, and by about 0.3 e at most, in perchlorates, where our DFT code's match a calculation with all the electrons."}, "notes": ["Sites are numbered by element in the order of the structure's list, and are given only where an element's atoms differ by 0.05 e or more.", "A Bader charge is not an oxidation state: in a salt it's usually smaller, and in an alloy it also counts how the atoms share the space.", "Our own script averages the atoms' charges, and gives any maximum of the density on a bond between two like atoms of a non-metal or metalloid to those atoms.", "The remaining notes are on the crystal's structure and ground state.", "r²SCAN+rVV10 puts Cu's and Ag's filled d levels too high, so such a compound's gap is typically 0.6 to 1.1 eV too narrow, and can close."], "values": {"mean_charges_e": {"Ag": 0.66, "C": 0.1, "As": 2.5, "O": -0.96, "N": 0.3, "H": 0.31}, "charges_of_unlike_sites_e": {"C1": 0.29, "C2": 0.03, "C3": 0.66, "C4": -0.35, "C5": 0.01, "C6": -0.02, "C7": -0.34, "C8": 0.03, "C9": 0.29, "C10": -0.03, "C11": 0.0, "C12": 0.65, "O1": -1.16, "O2": -1.17, "O3": -0.55, "O4": -1.19, "O5": -0.47, "O6": -0.48, "O7": -0.55, "O8": -1.19, "O9": -1.23, "O10": -1.18, "O11": -1.22, "O12": -1.17, "H1": 0.17, "H2": 0.65, "H3": 0.12, "H4": 0.12, "H5": 0.16, "H6": 0.12, "H7": 0.12, "H8": 0.65, "H9": 0.65}, "mean_basin_volumes_Å3": {"Ag": 19.7, "C": 10.3, "As": 8.9, "O": 15.7, "N": 7.0, "H": 4.3}}, "structure": {"cell": {"a": 6.477, "b": 8.326, "c": 17.148, "alpha": 78.27, "beta": 88.13, "gamma": 79.66}, "sites": [["Ag", "2i", 0.0265, 0.2231, 0.4925], ["Ag", "2i", 0.237, 0.4895, 0.5964], ["Ag", "2i", 0.3299, 0.9179, 0.4412], ["C", "2i", 0.2151, 0.3804, 0.1711], ["C", "2i", 0.2197, 0.3958, 0.2507], ["C", "2i", 0.2156, 0.5193, 0.1078], ["C", "2i", 0.2283, 0.5499, 0.2669], ["C", "2i", 0.2228, 0.6742, 0.1268], ["C", "2i", 0.231, 0.689, 0.2051], ["C", "2i", 0.262, 0.9226, 0.7361], ["C", "2i", 0.2672, 0.0793, 0.7495], ["C", "2i", 0.2792, 0.1011, 0.8279], ["C", "2i", 0.2732, 0.7858, 0.8001], ["C", "2i", 0.2858, 0.8069, 0.8772], ["C", "2i", 0.287, 0.9652, 0.8932], ["As", "2i", 0.2303, 0.8839, 0.6315], ["As", "2i", 0.2416, 0.5851, 0.3729], ["O", "2i", 0.0013, 0.6722, 0.3996], ["O", "2i", 0.0255, 0.1187, 0.3846], ["O", "2i", 0.2075, 0.2042, 0.0837], ["O", "2i", 0.2118, 0.5117, 0.0314], ["O", "2i", 0.2328, 0.0977, 0.2098], ["O", "2i", 0.2685, 0.3821, 0.7836], ["O", "2i", 0.289, 0.286, 0.9108], ["O", "2i", 0.2956, 0.9774, 0.9689], ["O", "2i", 0.298, 0.3931, 0.4381], ["O", "2i", 0.3258, 0.0257, 0.562], ["O", "2i", 0.3699, 0.6907, 0.6316], ["O", "2i", 0.4252, 0.6984, 0.3798], ["N", "2i", 0.2185, 0.2178, 0.1548], ["N", "2i", 0.2789, 0.2658, 0.8407], ["H", "2i", 0.2145, 0.2867, 0.2973], ["H", "2i", 0.2048, 0.3955, 0.0286], ["H", "2i", 0.2249, 0.7802, 0.0783], ["H", "2i", 0.2399, 0.8095, 0.2186], ["H", "2i", 0.2619, 0.1857, 0.7009], ["H", "2i", 0.2732, 0.6621, 0.7888], ["H", "2i", 0.293, 0.7029, 0.9272], ["H", "2i", 0.2977, 0.0949, 0.9702], ["H", "2i", 0.4365, 0.3344, 0.4174]], "relaxed_in": "r²SCAN+rVV10", "starting_structure": "a measured one from the Crystallography Open Database"}, "ground_state": {"method": "r²SCAN+rVV10", "program": "our DFT code", "energy_above_hull_meV_per_atom": 417, "magnetic_order": "none"}, "run_times": {"this_property": ["Our DFT code, r²SCAN+rVV10 single point with Bader charges (80 atoms, 48 k-points): 70 s on 16 vCPUs (AMD EPYC)."]}}